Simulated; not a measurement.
{"material": "amorphous ScTaO₄ on GaN", "family": "amorphous insulators on GaN and silicon carbide", "design": {"channel": "GaN", "host": "Sc", "guest": "Ta", "share": 0.5, "nitrogen": 0}, "what": "one cell of amorphous ScTaO₄", "formula": "Sc17Ta17O68", "method": "Quenched from the melt with the learned potential PET-MAD, which also gave the vibrations, and relaxed with its cell in r²SCAN (our DFT code). The gap with vibrations is from one snapshot, so its difference from the gap at rest is noisy. A gap is at Γ. It passes over one filled level for every 20 anions, and up to as many empty ones that are spread over fewer than ten atoms. The optical permittivity is from r²SCAN in VASP.", "check_against_measurements": {"summary": "Barriers for holes were compared with 18 photoemission values from three groups, mostly of simple oxides on GaN. A change of insulator within one group's values was 0.63 eV off, against 1.03 eV for predicting no change, but among the metal oxides alone it was hardly better than predicting no change. Barriers for electrons failed the same check (1.6 eV off, no better than no change), and oxynitrides, the interface's own dipole and the other properties are unchecked.", "properties": {"barrier for holes": {"bar": "missed, with an error in a change of 0.63 eV, where 0.5 was allowed and predicting no change gives 1.03", "least_change_taken_as_resolved": "0.65 eV"}}, "failed": {"barrier for electrons": "an error in a change of 1.63 eV, against a bar of 0.50 and 1.60 for predicting no change"}}, "known_limit": "Against 12 measured cases on GaN and SiC, ten of this method's conduction edges were within about 0.8 eV, as often high as low. MgO's was about 3 eV too low, and that of an oxide of Al and Ti 1.5 eV too high. So a change in the barrier for electrons between insulators was no better than predicting none.", "caveats": ["By our own rule, a cell is partly crystallised if its cations' strongest Bragg peak is over half a perfect crystal's. Glassy ones have 0.15 to 0.4 of it, and some lie between.", "The hybrid's gaps of these glasses can miss those of real films by about 2 eV either way. Silica's is 9.9 eV against a measured 8.9 (Afanas'ev and Stesmans, 2000), and MgO's barriers on GaN are 2.3 eV for holes and 0.1 for electrons, against a measured 1.2 and 2.8 (Supardan and colleagues, 2019)."], "quench_ps": 13.8, "partly_crystallised": false, "density_g_cm3": 5.57, "optical_permittivity_zz": 3.918, "gap_ev": {"r2scan": 3.809, "hse06": 4.885, "dielectric_dependent_pbe0": 5.704, "dielectric_dependent_pbe0_with_vibrations": 5.542}, "cations": {"Sc": {"anions_around": 5.647, "median_bond_angstrom": 2.088}, "Ta": {"anions_around": 5.588, "median_bond_angstrom": 1.976}}, "largest_force_left_ev_angstrom": 0.058, "structure_from_learned_potential": {"lattice_angstrom": [[11.371, 0.0, 0.0], [0.0, 11.371, 0.0], [0.0, 0.0, 11.371]], "sites_fractional": [["Sc", 0.9056, 0.7396, 0.8438], ["Sc", 0.0357, 0.4102, 0.14], ["O", 0.9402, 0.3283, 0.2484], ["O", 0.452, 0.759, 0.4755], ["Ta", 0.7482, 0.5128, 0.9925], ["O", 0.0654, 0.0125, 0.585], ["O", 0.3963, 0.8723, 0.2785], ["Ta", 0.8628, 0.2143, 0.6188], ["O", 0.2521, 0.7949, 0.097], ["O", 0.3758, 0.1343, 0.3839], ["Sc", 0.868, 0.2625, 0.9452], ["O", 0.1655, 0.2249, 0.3814], ["O", 0.7617, 0.6752, 0.917], ["Ta", 0.1169, 0.9524, 0.7364], ["Ta", 0.161, 0.3639, 0.5201], ["Sc", 0.0308, 0.431, 0.8046], ["O", 0.7611, 0.8323, 0.7428], ["O", 0.076, 0.7876, 0.2802], ["O", 0.556, 0.0619, 0.2338], ["O", 0.0352, 0.6276, 0.7883], ["Sc", 0.7955, 0.9865, 0.8394], ["O", 0.8592, 0.8403, 0.2032], ["O", 0.8962, 0.6467, 0.3303], ["O", 0.0017, 0.286, 0.5305], ["O", 0.7521, 0.1366, 0.9195], ["O", 0.2752, 0.0314, 0.6994], ["O", 0.0906, 0.9731, 0.1013], ["O", 0.13, 0.4714, 0.638], ["Sc", 0.6191, 0.7729, 0.8438], ["O", 0.394, 0.4121, 0.9915], ["Ta", 0.9417, 0.6977, 0.1787], ["Ta", 0.4476, 0.2732, 0.9242], ["O", 0.4161, 0.6314, 0.1635], ["Ta", 0.4731, 0.9998, 0.361], ["Ta", 0.9218, 0.0117, 0.1312], ["O", 0.8467, 0.576, 0.1126], ["O", 0.388, 0.9616, 0.5161], ["O", 0.9343, 0.2719, 0.7629], ["O", 0.1703, 0.3292, 0.8191], ["Ta", 0.2472, 0.1918, 0.7754], ["Ta", 0.2793, 0.2292, 0.2589], ["O", 0.7761, 0.0895, 0.1816], ["O", 0.2116, 0.2244, 0.6096], ["O", 0.409, 0.233, 0.7626], ["Ta", 0.4803, 0.3923, 0.4194], ["O", 0.0794, 0.686, 0.5036], ["O", 0.9775, 0.0397, 0.3014], ["O", 0.5345, 0.1861, 0.0242], ["O", 0.5098, 0.5538, 0.3827], ["O", 0.9734, 0.1584, 0.0525], ["Sc", 0.9761, 0.2119, 0.3597], ["O", 0.9694, 0.8994, 0.7888], ["Sc", 0.2126, 0.9157, 0.222], ["Ta", 0.4244, 0.5799, 0.0096], ["O", 0.987, 0.4088, 0.9708], ["O", 0.126, 0.4643, 0.3885], ["Ta", 0.1267, 0.6321, 0.3555], ["O", 0.7598, 0.3578, 0.041], ["O", 0.3951, 0.3476, 0.2718], ["Sc", 0.152, 0.1273, 0.0335], ["O", 0.7904, 0.4583, 0.8269], ["O", 0.6198, 0.5986, 0.7287], ["O", 0.7462, 0.3274, 0.6268], ["O", 0.0061, 0.7324, 0.0105], ["O", 0.6183, 0.0023, 0.447], ["O", 0.6079, 0.7557, 0.2802], ["O", 0.5709, 0.3642, 0.8365], ["Sc", 0.767, 0.7606, 0.3669], ["Ta", 0.3738, 0.824, 0.6155], ["Sc", 0.7225, 0.8982, 0.5826], ["O", 0.6392, 0.9287, 0.9264], ["O", 0.2002, 0.8306, 0.6377], ["O", 0.1871, 0.9624, 0.3887], ["O", 0.5944, 0.2802, 0.3899], ["O", 0.2561, 0.5944, 0.9552], ["O", 0.2824, 0.6606, 0.351], ["O", 0.8662, 0.9397, 0.9964], ["O", 0.1207, 0.0847, 0.8485], ["O", 0.2785, 0.0867, 0.1735], ["O", 0.5131, 0.8319, 0.6985], ["Sc", 0.0206, 0.9159, 0.4246], ["Sc", 0.2427, 0.0694, 0.5146], ["Sc", 0.5454, 0.632, 0.5688], ["Ta", 0.4566, 0.7079, 0.308], ["O", 0.1939, 0.8386, 0.855], ["O", 0.8493, 0.8823, 0.4659], ["O", 0.3442, 0.6583, 0.6397], ["O", 0.5914, 0.5344, 0.0274], ["O", 0.3043, 0.1797, 0.9462], ["O", 0.6813, 0.732, 0.5185], ["Sc", 0.6503, 0.0594, 0.0465], ["Sc", 0.6936, 0.1393, 0.3386], ["O", 0.8263, 0.1727, 0.4512], ["O", 0.8003, 0.0683, 0.6688], ["Sc", 0.1596, 0.6513, 0.6566], ["O", 0.1747, 0.2894, 0.1425], ["Ta", 0.6551, 0.4371, 0.7224], ["Ta", 0.1715, 0.7343, 0.9759], ["O", 0.0795, 0.582, 0.1888], ["O", 0.3317, 0.3798, 0.4954], ["O", 0.5541, 0.4459, 0.5751], ["O", 0.4701, 0.6988, 0.9135]]}, "structure_after_r2scan": {"lattice_angstrom": [[11.702, -0.448, 0.268], [-0.448, 11.27, 0.051], [0.268, 0.051, 11.162]], "sites_fractional": [["Sc", 0.8796, 0.7672, 0.9308], ["Sc", 0.0812, 0.4143, 0.1402], ["O", 0.9646, 0.3198, 0.2317], ["O", 0.4399, 0.7794, 0.4761], ["Ta", 0.721, 0.526, 0.9924], ["O", 0.0672, 0.9789, 0.5813], ["O", 0.3821, 0.8821, 0.2659], ["Ta", 0.8666, 0.2478, 0.6235], ["O", 0.2498, 0.8008, 0.0706], ["O", 0.3789, 0.1204, 0.3549], ["Sc", 0.8736, 0.2819, 0.977], ["O", 0.1794, 0.2125, 0.3779], ["O", 0.7152, 0.6997, 0.9347], ["Ta", 0.1104, 0.9011, 0.7253], ["Ta", 0.1878, 0.3478, 0.5207], ["Sc", 0.0786, 0.3988, 0.82], ["O", 0.7383, 0.8658, 0.7491], ["O", 0.0375, 0.7571, 0.3312], ["O", 0.5655, 0.0873, 0.2355], ["O", 0.1232, 0.5768, 0.8382], ["Sc", 0.7771, 0.0098, 0.8482], ["O", 0.8732, 0.8454, 0.2037], ["O", 0.8083, 0.6434, 0.3171], ["O", 0.019, 0.2864, 0.5396], ["O", 0.7541, 0.1553, 0.9389], ["O", 0.2836, 0.9904, 0.6909], ["O", 0.0859, 0.982, 0.106], ["O", 0.1796, 0.4434, 0.6531], ["Sc", 0.5987, 0.7896, 0.8467], ["O", 0.3752, 0.3981, 0.9549], ["Ta", 0.9242, 0.6857, 0.2071], ["Ta", 0.4446, 0.2651, 0.9001], ["O", 0.4306, 0.6454, 0.1619], ["Ta", 0.491, 0.9875, 0.3532], ["Ta", 0.9241, 0.0166, 0.1319], ["O", 0.8421, 0.6158, 0.0754], ["O", 0.3968, 0.9794, 0.5074], ["O", 0.9294, 0.298, 0.7749], ["O", 0.1649, 0.2578, 0.8466], ["Ta", 0.2554, 0.1458, 0.7632], ["Ta", 0.2974, 0.2245, 0.2505], ["O", 0.7816, 0.09, 0.1812], ["O", 0.212, 0.1967, 0.6052], ["O", 0.4063, 0.2182, 0.736], ["Ta", 0.4941, 0.4064, 0.4039], ["O", 0.0791, 0.6158, 0.535], ["O", 0.9715, 0.0525, 0.2987], ["O", 0.5301, 0.2015, 0.0112], ["O", 0.5029, 0.5786, 0.3771], ["O", 0.979, 0.155, 0.0381], ["Sc", 0.9892, 0.2203, 0.3607], ["O", 0.981, 0.8089, 0.7806], ["Sc", 0.2251, 0.9253, 0.1934], ["Ta", 0.4078, 0.5604, 0.0171], ["O", 0.0123, 0.4021, 0.985], ["O", 0.1564, 0.4467, 0.3847], ["Ta", 0.1224, 0.6169, 0.3775], ["O", 0.7635, 0.385, 0.0565], ["O", 0.4099, 0.3564, 0.258], ["Sc", 0.1564, 0.1368, 0.0193], ["O", 0.7675, 0.4927, 0.8316], ["O", 0.6093, 0.617, 0.724], ["O", 0.7662, 0.3689, 0.6204], ["O", 0.0246, 0.7305, 0.0312], ["O", 0.6281, 0.0208, 0.4453], ["O", 0.5787, 0.8312, 0.29], ["O", 0.5685, 0.3599, 0.8074], ["Sc", 0.7358, 0.7961, 0.3572], ["Ta", 0.37, 0.8454, 0.6233], ["Sc", 0.7144, 0.9216, 0.5843], ["O", 0.6271, 0.9466, 0.9421], ["O", 0.2005, 0.8054, 0.6042], ["O", 0.1742, 0.9577, 0.3631], ["O", 0.6067, 0.3046, 0.3753], ["O", 0.2381, 0.563, 0.0406], ["O", 0.2719, 0.677, 0.348], ["O", 0.8704, 0.9355, 0.9816], ["O", 0.1223, 0.0294, 0.8367], ["O", 0.2868, 0.092, 0.1477], ["O", 0.5038, 0.859, 0.7066], ["Sc", 0.0074, 0.9191, 0.4173], ["Sc", 0.245, 0.0554, 0.4863], ["Sc", 0.5266, 0.6471, 0.5702], ["Ta", 0.4366, 0.7242, 0.307], ["O", 0.2102, 0.7917, 0.8234], ["O", 0.8381, 0.8985, 0.4611], ["O", 0.3609, 0.6672, 0.6518], ["O", 0.5646, 0.5113, 0.0346], ["O", 0.3177, 0.1396, 0.9263], ["O", 0.6574, 0.7621, 0.5156], ["Sc", 0.637, 0.0808, 0.058], ["Sc", 0.7041, 0.162, 0.339], ["O", 0.832, 0.2021, 0.4519], ["O", 0.7993, 0.0983, 0.6758], ["Sc", 0.1901, 0.6341, 0.6785], ["O", 0.1956, 0.2852, 0.1354], ["Ta", 0.6554, 0.461, 0.7071], ["Ta", 0.1708, 0.7013, 0.9676], ["O", 0.0379, 0.5663, 0.2306], ["O", 0.3534, 0.3625, 0.4901], ["O", 0.5615, 0.4629, 0.5609], ["O", 0.4417, 0.6751, 0.9075]]}, "run_times": ["r²SCAN and HSE06 on the channel's crystal in our DFT code (4 atoms): 11 s on 16 vCPUs (Intel Xeon).", "melt, quench and vibrations of the glass with PET-MAD, 6 runs (102 atoms): 1,487 to 1,581 s each on 4 vCPUs (AMD EPYC).", "r²SCAN relaxation of the glass in our DFT code, 6 runs (102 atoms): 207 to 460 s each on 16 vCPUs (AMD EPYC).", "levels of the glass in our DFT code, once with HSE06 and twice with dielectric-dependent PBE0, 6 runs (102 atoms): 228 to 411 s each on 16 vCPUs (AMD EPYC).", "melt and quench of the insulator on the channel with PET-MAD, 10 runs (285 atoms): 631 to 4,311 s each on 16 vCPUs (AMD EPYC, Intel Xeon).", "r²SCAN relaxation of the stack in our DFT code, 10 runs (375 atoms): 412 to 736 s each on 16 vCPUs (AMD EPYC, Intel Xeon)."]}